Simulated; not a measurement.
{"formula": "Y6TeO12", "space_group": "R-3", "property": "point defect", "of": {"defect": "interstitial Y"}, "method": {"name": "r²SCAN supercell at one k-point, searched from several starting structures in PBEsol, relaxed in VASP, given its energies by single points in our DFT code, corrected for its size, and set against HSE06's band edges", "program": "VASP 6.6.1 for the supercells' structures, with our DFT code for their energies, our DFT code for the band edges and the permittivity, and pydefect 0.10.1 for the correction", "known_error": "This sort of defect wasn't checked systematically, but donors' levels deeper than 0.1 eV were 0.4 eV from measured ones on average, and anion vacancies' 0.6 eV; formation energies were 0.5 eV off for Schottky and Frenkel pairs, nearly all in halides, and a like calculation of neutral oxygen vacancies was 0.8 eV off. All those tests but the oxygen vacancies' had VASP's energies for the supercells, and not our DFT code's. The cells weren't relaxed again in our DFT code, which would usually change the energies only slightly."}, "notes": ["Charges from +3 to +1 were calculated, in a supercell of 76 atoms whose images lie 9.8 Å apart. There, at one mean-value k-point, away from Γ, VASP relaxed eight defect structures with PBEsol, and then, with r²SCAN, the best at each charge that the defect held. A relaxation stops, often at its first step in the second functional, once it is predicted to gain under 4 meV more in the first or 8 meV in the second, and that gain is counted. One that runs out of steps may have up to 50 meV left. The size correction (after Kumagai and Oba) uses a static permittivity of 13.5 to 14.3 by axis.", "The remaining notes are on the crystal's structure and ground state.", "The gap in r²SCAN is typically 20 to 30% too narrow, by our tests."], "caution": "Some of these results are doubtful; see the notes after them.", "structure": {"cell": {"a": 9.784, "c": 9.333}, "sites": [["Y", "18f", 0.0415, 0.2532, 0.6441], ["Te", "3a", 0, 0, 0], ["O", "18f", 0.0318, 0.2241, 0.4011], ["O", "18f", 0.0408, 0.185, 0.8888]], "relaxed_in": "r²SCAN", "starting_structure": "a calculated one from the Materials Project"}, "values": {"host_band_gap_eV": 4.75, "stable_charges": [3, 1], "further_charges_may_be_stable": true, "transition_levels": [{"charges": "+3/+1", "above_valence_band_eV": 2.44, "below_conduction_band_eV": 2.31}], "formation_energy_with_fermi_level_at_valence_band_top_eV": {"+3": -2.32, "+2": 0.71, "+1": 2.56}, "formation_energy_with_fermi_level_in_mid_gap_eV": 4.8, "growth_for_these_energies": {"favours_the_defect": "most", "chemical_potentials_from_elements_at_0_K_eV": {"Y": -6.4}, "in_equilibrium_with": ["elemental Te", "solid Y₂O₃ from the Materials Project"]}, "opposite_growth": {"chemical_potentials_from_elements_at_0_K_eV": {"Y": -8.23}, "in_equilibrium_with": ["O₂ gas at 1000 K and 1 bar", "solid Y₂TeO₆ from the Materials Project"], "adds_to_formation_energy_eV": 1.83}}, "ground_state": {"method": "r²SCAN", "program": "our DFT code", "energy_above_hull_meV_per_atom": 0, "magnetic_order": "none"}, "notes_on_the_results": {"notes": ["Aligned by the mean electrostatic potential, HSE06's valence-band top lies 0.77 eV below r²SCAN's, and its conduction-band bottom 0.33 eV above r²SCAN's, whose gap is 3.64 eV with the supercell's settings. These values leave out spin–orbit coupling, which hardly changes the ground state's gap. Unless it is said below, a deep level stays put while those edges move, so its depth changes by that edge's shift.", "The formation energies and levels are from single points in our DFT code with r²SCAN, at the same k-point, on the structures that VASP relaxed: the perfect cell's and the defect's at charges of +3, +2 and +1. The elements' energies are our DFT code's too, as the chemical potentials are. The structures, the spins, the orbitals that decide which states count and the band masses are VASP's. So are r²SCAN's own gap and band edges above.", "The level (+3/+1) takes more than one electron at once (negative U), and there the charge +2 lies 0.60 eV higher. It isn't known whether the defect can turn negative.", "At a charge of +3, it has 6 O at 2.19 Å. At a charge of +1, it has 6 O at 2.27 to 2.31 Å and 1 Te at 2.70 Å.", "From its element at 0 K, whatever else that would form, it costs 6.40 eV less.", "These further numbers aren't settled. With a calculated band mass of 0.85 free-electron masses, a hydrogen-like model would bind the electron at a charge of 0 by roughly 0.059 eV.", "No charge more negative than +1 was calculated. The defect may rearrange again to take more carriers, so which of those are stable isn't known.", "These numbers aren't settled, and are only for information. With the Fermi level at the valence-band top, the formation energy came out at 7.25 eV or less at a charge of 0. A bound isn't a run's energy, but that of the next charge with a weakly bound carrier added.", "O₂ is taken as no richer than at 1000 K and 1 bar, and all else is at 0 K. With the Fermi level less than 0.77 eV above the valence-band top its energy is below zero, so it would form until it had pushed the Fermi level back.", "The size correction reaches 1.7 eV, so the energy at a charge of +3 is less sure. Only its likeliest places were calculated, so a lower one may have been missed. Only the nearest neighbours are listed, so longer bonds may be left out. Where Y has a partly filled d shell, its levels are less sure, since r²SCAN misplaces such a shell. HSE06 often makes so wide a gap too narrow, by a few tenths of an eV or, in the widest, by over 2 eV, so levels may lie further from one edge or both than is given, and one just inside the true gap may be missed. The edges' error also passes into the formation energies of charged states, and of those with a shallow or localised carrier."]}, "run_times": {"this_property": ["Our DFT code, r²SCAN single point, 5 runs: from 10 s (19 atoms, 54 k-points) to 80 s (77 atoms, 1 k-point, spin-polarised, charged cell) on 4 vCPUs, summing to 3.8 min.", "Our DFT code, HSE06 single point with band energies (19 atoms, 3×3×3 k-mesh, bands at 1 k-point): 40 s on 16 vCPUs (AMD EPYC).", "Our DFT code, r²SCAN single point with band energies (19 atoms, 100 k-points, bands at 4 k-points): 16 s on 4 vCPUs (AMD EPYC).", "Our DFT code, r²SCAN DFPT Γ-point phonons, permittivity and Born charges with their ground state (19 atoms, 54 k-points, further k-points of its own for the field's response): 41 s on 16 vCPUs (AMD EPYC).", "pydefect, finite-size charge corrections, 11 runs: 2 to 5 s each on 4 vCPUs (AMD EPYC), summing to 34 s.", "Its runs, timed or not, include those on the perfect crystal, and any on an element, but not those behind its hull of competing phases."]}}